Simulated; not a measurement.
{"formula": "NbV2W", "space_group": "P4/mmm", "property": "relaxed structure and formation energy", "method": {"name": "r²SCAN", "program": "dft", "known_error": "On magnetic metals in our tests, it missed measured formation enthalpies by 0.08 eV per atom and volumes by 2% on average. Its competing phases and elements may have used any of our builds. Put on one zero, their energies agreed within 0.13 meV per atom in nine of ten, but about one magnetic run in fifty ended in another state."}, "notes": ["A learned potential took the relaxation's first steps, and DFT finished it. No distortion of lower symmetry was looked for, except any that an order of spins or orbitals brings, so the crystal may be unstable against one.", "The values with spin–orbit coupling rest on a further run, with no atom moved and the spins started along c. All the others leave it out.", "The hull is built from a list of measured and predicted phases of these elements, in the same method. Most of those were relaxed by a learned potential and then loosely by DFT, which in a few left the potential's cell as it was.", "In our tests the cohesive energies of 22 transition metals missed by 0.4 eV per atom on average, and a compound carries its elements' errors in proportion.", "The states at the Fermi level are averaged over about 0.1 eV.", "The formation energy is relative to bcc Nb, bcc V and bcc W.", "Our list of phases has no other structure of this formula, so none was compared."], "caution": "Some of these results are doubtful; see the notes after them.", "structure": {"cell": {"a": 3.101, "c": 6.271}, "sites": [["Nb", "1a", 0, 0, 0], ["V", "2h", 0.5, 0.5, 0.2605], ["W", "1b", 0, 0, 0.5]], "relaxed_in": "r²SCAN", "before_relaxation": {"source": "a calculated one from the Alexandria database", "space_group": "P4/mmm", "cell": {"a": 3.114, "c": 6.3}, "sites": [["Nb", "1a", 0, 0, 0], ["V", "2h", 0.5, 0.5, 0.2595], ["W", "1b", 0, 0, 0.5]]}}, "values": {"formation_energy_eV_per_atom": -0.007, "energy_above_hull_meV_per_atom": 80, "cohesive_energy_eV_per_atom": 5.94, "band_gap_eV": 0.0, "states_at_fermi_level_per_eV_per_atom": 1.15, "unenhanced_sommerfeld_coefficient_mJ_per_K2_per_mol_of_atoms": 2.72, "density_g_per_cm3": 10.43, "volume_Å3_per_atom": 15.07, "magnetic_order": "antiferromagnetic", "kind_of_order_is_decided_in_this_method": false, "net_moment_μB_per_formula_unit": 0.0, "formation_energy_with_spin_orbit_eV_per_atom": -0.001, "band_gap_with_spin_orbit_eV": 0.0, "states_at_fermi_level_with_spin_orbit_per_eV_per_atom": 1.15, "dimensions_of_bonding": 3, "is_polar": false, "nearest_neighbours_Å": {"V–W": 2.66, "Nb–V": 2.73}, "neighbours": {"Nb": "8 V at 2.73 Å, 4 Nb at 3.10 Å and 2 W at 3.14 Å", "V": "4 W at 2.66 Å, 4 Nb at 2.73 Å and 6 V (1 at 3.00, 4 at 3.10 and 1 at 3.27 Å)", "W": "8 V at 2.66 Å, 4 W at 3.10 Å and 2 Nb at 3.14 Å"}, "lowest_mixture_of_other_formulas": [{"formula": "Nb2V3W", "space_group": "R-3m", "share_of_atoms": 0.667, "formation_energy_eV_per_atom": -0.089, "structure_is_from": "Alexandria"}, {"formula": "V4W5", "space_group": "C2/m", "share_of_atoms": 0.25, "formation_energy_eV_per_atom": -0.09, "structure_is_from": "OQMD"}, {"formula": "NbV2", "space_group": "P6_3/mmc", "share_of_atoms": 0.083, "formation_energy_eV_per_atom": -0.063, "structure_is_by_analogy": true}], "energy_above_that_mixture_meV_per_atom": 80}, "notes_on_the_results": {"notes": ["The magnetic order is undecided, since the lowest states are too close to rank with confidence. DFT often gives a metal weak moments that the real one lacks, so this one's may not be real."]}, "run_times": {"relaxation_and_ground_state": ["The learned potential PET-OMat, first guess at the structure, which DFT may not use (4 atoms): 13 s on 4 vCPUs (Intel Xeon).", "r²SCAN single point, 15 runs: from 7 s (4 atoms, 512 k-points, light settings) to 42 s (8 atoms, 256 k-points, spin-polarised, light settings) on 4 vCPUs, summing to 4.4 min.", "r²SCAN single point (8 atoms, 1,944 k-points, spin-polarised): 25 s on 16 vCPUs (Intel Xeon).", "r²SCAN relaxation, 2 runs (4 atoms, 576 k-points): 9 s (4 steps) and 12 s (5 steps) on 4 vCPUs (Intel Xeon).", "r²SCAN relaxation, 3 runs (5 steps): from 8 s (4 atoms, 3,388 k-points) to 42 s (8 atoms, 1,944 k-points, spin-polarised) on 16 vCPUs, summing to 63 s.", "r²SCAN single point with band energies (8 atoms, 1,944 k-points, bands at 172 k-points, spin-polarised): 32 s on 16 vCPUs (Intel Xeon).", "r²SCAN single point with density of states (8 atoms, 147 k-points, 1,176-point k-mesh for the density of states, spin-polarised): 11 s on 16 vCPUs (Intel Xeon).", "r²SCAN+SOC single point with density of states (8 atoms, 147 k-points, 1,176-point k-mesh for the density of states): 35 s on 16 vCPUs (Intel Xeon).", "Together these used 64 vCPU-minutes."]}}